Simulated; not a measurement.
{"formula": "Cs2RbVO4", "space_group": "P2_1/m", "property": "electric field gradients and quadrupole couplings", "method": {"name": "r²SCAN", "program": "dft", "known_error": "In our tests on 74 crystals, 83 quadrupole couplings of various elements lay typically 10% from the measured ones, and within 25% four times in five, though small ones can be far off."}, "notes": ["The gradients are for atoms at rest. Vzz is the tensor's principal value of largest size. A coupling is the size of eQVzz/h, for the isotope's tabulated quadrupole moment Q (Stone, IAEA, INDC(NDS)-0833, 2021). A site's number counts its element's sites in the structure's order.", "The remaining notes are on the crystal's structure and ground state.", "In a chromate or an alkali metal's vanadate, the gap in r²SCAN can be too wide, as four were by 15 to 23% in our tests."], "caution": "Some of these results are doubtful; see the notes after them.", "structure": {"cell": {"a": 6.868, "b": 6.436, "c": 8.268, "beta": 90.98}, "sites": [["Cs", "2e", 0.0829, 0.25, 0.173], ["Cs", "2e", 0.6816, 0.25, 0.4913], ["Rb", "2e", 0.6083, 0.25, 0.9579], ["V", "2e", 0.1798, 0.25, 0.7254], ["O", "2e", 0.198, 0.25, 0.52], ["O", "2e", 0.9405, 0.25, 0.784], ["O", "4f", 0.2942, 0.0334, 0.8045]], "relaxed_in": "r²SCAN", "starting_structure": "a guess, made by putting other elements into another crystal's structure, and relaxing or resizing it with learned potentials"}, "values": {"sites": {"Cs1": {"Vzz_1e21_V_per_m2": 9.57, "asymmetry": 0.33, "isotope": "133Cs", "quadrupole_coupling_size_MHz": 0.794, "highest_NQR_line_MHz": 0.168}, "Cs2": {"Vzz_1e21_V_per_m2": -6.8, "asymmetry": 0.84, "isotope": "133Cs", "quadrupole_coupling_size_MHz": 0.564, "highest_NQR_line_MHz": 0.112}, "Rb": {"Vzz_1e21_V_per_m2": -6.04, "asymmetry": 0.02, "isotope": "87Rb", "quadrupole_coupling_size_MHz": 19.5, "highest_NQR_line_MHz": 9.74}, "V": {"Vzz_1e21_V_per_m2": -1.21, "asymmetry": 0.6, "Vzz_axis": "at 18° to its shortest bond (to O)", "isotope": "51V", "quadrupole_coupling_size_MHz": 1.52, "highest_NQR_line_MHz": 0.313}, "O1": {"Vzz_1e21_V_per_m2": 0.64, "asymmetry": 0.32, "isotope": "17O", "quadrupole_coupling_size_MHz": 0.394, "highest_NQR_line_MHz": 0.116}, "O2": {"Vzz_1e21_V_per_m2": -1.21, "asymmetry": 0.88, "isotope": "17O", "quadrupole_coupling_size_MHz": 0.751, "highest_NQR_line_MHz": 0.202}, "O3": {"Vzz_1e21_V_per_m2": 1.0, "asymmetry": 0.44, "isotope": "17O", "quadrupole_coupling_size_MHz": 0.62, "highest_NQR_line_MHz": 0.179}}}, "ground_state": {"method": "r²SCAN", "program": "dft", "energy_above_hull_meV_per_atom": 4, "magnetic_order": "none"}, "notes_on_the_results": {"notes": ["By Löwdin's projections, V's d orbitals hold 3.32 electrons, and dxy + dx²−y² − (dxz + dyz)/2 − dz² is −0.04, with z along the axis of Vzz. These counts move charge from anions to cations, so they compare only between sites with like neighbours, and to about 0.03 electron. A positive imbalance makes Vzz more positive, but uneven p orbitals, which aren't counted, often outweigh it.", "Where the asymmetry is near 1, Vzz's sign and axis say little."]}, "run_times": {"this_property": ["r²SCAN single point with electric field gradients (16 atoms, 120 k-points): 9 s on 16 vCPUs (Intel Xeon).", "r²SCAN single point (16 atoms, 120 k-points): 25 s on 16 vCPUs (Intel Xeon).", "Together these used 9.1 vCPU-minutes."]}}